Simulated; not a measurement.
{"property": "core-level binding energies and their shifts (XPS)", "surface": "bare β-Si₃N₄(0001)", "species": "SiMe4 (tetramethylsilane), adsorbed whole. 1 of its C is bonded to 1 Si of the surface.", "structure_from": "r²SCAN+rVV10 in our DFT code relaxed it, after a search with a learned potential. It's the lowest structure found in which the adsorbate stays whole, but the search also met a lower product of a reaction. In that functional it lies at -1.19 eV from the clean slab and the free adsorbate.", "series": ["Core levels after adsorption of trimethylsilyl compounds, Me3SiX, on bare β-Si₃N₄(0001), changing the group X", "Core levels after adsorption of the methylchlorosilanes on bare β-Si₃N₄(0001), changing the number of Cl", "Core levels after adsorption of the methylsilanes on bare β-Si₃N₄(0001), changing the number of methyl groups", "Core levels after adsorption of the compounds SiX4 on bare β-Si₃N₄(0001), changing the ligands", "Core levels after adsorption of SiMe4 on β-Si₃N₄(0001), changing how the surface is ended"], "slab": "The slab was cut from the bulk crystal, with five atomic planes. Its lowest layers are held at the bulk's places, and their cut bonds are capped with H. Its top was annealed with the learned potential PET-MAD-S 1.6, and r²SCAN+rVV10 then chose among several forms. Here its cell has 46 Si, 60 N, 30 H and 4 C in all, on 1.50 nm², which makes 0.67 of the added species per nm². This is the cleaved face, whose threefold Si and twofold N atoms have states in the gap. The crystal's own narrow channels run straight through the slab, to its held back. The clean face is metastable, as a rearranged form of a slab of 123 atoms lies about 1.5 eV lower in r²SCAN+rVV10.", "definition": "A binding energy is the energy that takes one electron out of that atom's core shell, with the other electrons relaxed and the nuclei held, as in the main line of an X-ray photoelectron spectrum (XPS). It counts from the clean face's vacuum level, with the substrate's own lines held where they are on the clean face, as spectra are aligned in practice. A measured spectrum counts from the sample's Fermi level, and so lies several eV lower, so it's the distances between the lines here, the substrate's included, that compare with one. A shift is this line less the other, so that a positive one is a higher binding energy. Its initial-state part is the change in the depth of the shell's Kohn–Sham level without a hole, and its final-state part is the rest, which is negative where the hole is better screened. Satellites, multiplets and vibrations are left out.", "method": "Plane-wave PAW DFT in VASP 6.6.1, in r²SCAN, HSE06 and PBEsol, all on that one structure, with a cutoff of 450 eV, real-space projectors, Gaussian smearing of 0.05 eV, the Γ point, and the Coulomb kernel cut off across the vacuum. The PAW files are Si_GW, N_GW, H and C. Each energy is the difference of two self-consistent total energies, with and without the hole (ΔSCF). The hole is spherical and has no spin, and the rest of the core is frozen. The runs have no spin. The electron leaves the slab. Our own classical correction turns the thin slab, with a hole in every cell, into a thick solid with one hole. It treats the hole as a charge in a layered dielectric (after Komsa and Pasquarello, Phys. Rev. Lett. 110, 095505, 2013), whose permittivity is the slab's own answer to a field in r²SCAN. With a hole the bands' fillings are held, with few or no empty bands, so VASP's warnings of too few bands and of their order are expected. The energy is minimised until a step gains under 3 meV, or for at most 16 steps (twice, if those still gain over 30), in PBEsol from the ground state's orbitals, and then in each other functional from the last one's. That aims at the state which grows out of the ground state, though where the hole pulls an empty level down, electrons can drift into it. Charges are Bader's, from critic2, and count the hole's own. They're only a rough guide to a shift, since a hole makes its atom's basin swell, and the border between two atoms of one element moves easily. So a species' gain of Bader electrons overstates what the hole draws from the slab, most of all where its atom is bonded to the surface. A bond here is a distance within about 0.4 Å of the sum of two covalent radii.", "scale": "The calculation gives only differences, so each functional is made to match one measured line of each element, which no shift depends on: Si 2p3/2 at 107.1 eV in SiH4 gas (our estimate from the 107.3 eV that Ozaki et al., 2016 give for Si 2p, which we take for the doublet's centre); C 1s at 290.84 eV in CH4 gas (as given by Wang and Chong, 2025); N 1s at 405.52 eV in NH3 gas (as given by Jana and Herbert, 2023).", "known_errors": "Our lab check was on OH, water and small molecules on oxides, half of them on TiO₂. r²SCAN missed 14 measured shifts between two lines of one element in one sample by 0.30 eV on average, or 11% of their mean size (HSE06 by 0.31 eV and PBEsol by 0.29 eV), and by 1.1 at most, and had the right sign in 14 of the 14 of 0.2 eV or more. It missed 4 distances between lines of unlike elements by 0.34 eV on average, or 0.16% (HSE06 by 0.26 eV and PBEsol by 0.53 eV), and by 0.5 at most. That met our own marks. It had no case like this one, with such a species on this sort of substrate, so these values' errors may be larger. On the molecules by which we chose the PAW files, r²SCAN's shifts differed on average from those of all-electron PySCF, whose whole core relaxes, by 0.18 eV for Si (7%; 6 molecules; 0.11 eV in the final-state part alone), 0.05 eV for C (1%; 10 molecules; 0.03 eV in the final-state part alone) and 0.04 eV for N (1%; 8 molecules; 0.02 eV in the final-state part alone). In tests on a few insulators and semiconductors, a line moved by 0.03 eV on average and 0.16 at most with the holes twice as far apart, at the same coverage (21 holes, in PBEsol); by 0.03 eV on average and 0.10 at most with a thicker slab (9 holes, in PBEsol); by 0.01 eV on average and 0.08 at most with a finer k-mesh (15 holes, in PBEsol); by 0.03 eV on average and 0.13 at most with a cutoff of 600 eV and exact projectors (9 holes, in r²SCAN). Between our thin slabs of one compound, the distance of the substrate's own lines from each other varies by up to about 0.4 eV (0.7 in SrTiO₃). No shift of a surface species from a free molecule was checked against measurements, and such a one also has the error of the face's vacuum level. The lines are for this coverage, and include the field of the species in the other cells. In three PBEsol tests outside metals, a quarter of the coverage moved a line by 0.14 to 0.37 eV, or 14 to 27% of the species' change to the vacuum level. A line also depends on its structure: bonds 0.02 Å shorter moved one molecule's Hf 4f by 0.22 eV.", "substrate": {"about": "Its own lines are of a hole on one atom near the clean slab's middle, which is only 3 Å under its outermost atoms, moved by their initial-state shifts to the mean of that element's atoms there.", "binding_energy_eV": {"Si 2p3/2": {"r²SCAN": 106.81, "HSE06": 106.81, "PBEsol": 106.73}, "N 1s": {"r²SCAN": 402.64, "HSE06": 402.66, "PBEsol": 402.81}}, "standard_deviation_of_those_atoms'_levels_in_r²SCAN_eV": {"Si": 0.15, "N": 0.25}, "electronic_permittivity_in_the_slab's_middle_in_r²SCAN": 4.3, "change_of_the_vacuum_level_from_the_clean_face's_in_r²SCAN_eV": -0.99}, "lines": [{"line": "Si 2p3/2", "atom": "Si1", "which_is": "Si in SiMe4, bonded to 4 C", "atoms_like_it_with_itself": 1, "bond_lengths_ang": {"C": [1.85, 1.86, 1.86, 1.98]}, "height_over_the_clean_face's_outermost_heavy_atom_ang": 2.9, "binding_energy_eV": {"r²SCAN": 106.66, "HSE06": 106.7, "PBEsol": 106.63}, "shifts": [{"from": "the substrate's own line", "eV": {"r²SCAN": -0.15, "HSE06": -0.11, "PBEsol": -0.1}, "initial-state_part_in_r²SCAN_eV": -0.37, "final-state_part_in_r²SCAN_eV": 0.22}, {"from": "free SiMe4's Si bonded to 4 C", "eV": {"r²SCAN": 0.96, "HSE06": 0.98, "PBEsol": 0.89}, "initial-state_part_in_r²SCAN_eV": 2.16, "final-state_part_in_r²SCAN_eV": -1.2}], "in_r²SCAN": {"bader_charge_without_and_with_the_hole_e": [2.77, 1.77], "species'_gain_of_bader_electrons_with_the_hole": 0.17, "correction_for_the_hole's_images_already_included_eV": 2.35}}, {"line": "C 1s", "atom": "C2", "which_is": "C in SiMe4, bonded to 3 H and Si, and to Si of the surface", "atoms_like_it_with_itself": 1, "bond_lengths_ang": {"H": [1.09, 1.09, 1.12], "Si": [1.98], "surface Si": [2.01]}, "height_over_the_clean_face's_outermost_heavy_atom_ang": 1.4, "binding_energy_eV": {"r²SCAN": 290.36, "HSE06": 290.37, "PBEsol": 290.4}, "shifts": [{"from": "free SiMe4's C bonded to 3 H and Si", "eV": {"r²SCAN": 0.62, "HSE06": 0.61, "PBEsol": 0.6}, "initial-state_part_in_r²SCAN_eV": 2.26, "final-state_part_in_r²SCAN_eV": -1.64}], "in_r²SCAN": {"bader_charge_without_and_with_the_hole_e": [-1.19, -1.67], "species'_gain_of_bader_electrons_with_the_hole": 0.22, "correction_for_the_hole's_images_already_included_eV": 2.16}}, {"line": "C 1s", "atom": "C3", "which_is": "C in SiMe4, bonded to 3 H and Si", "atoms_like_it_with_itself": 3, "bond_lengths_ang": {"H": [1.09, 1.09, 1.09], "Si": [1.86]}, "height_over_the_clean_face's_outermost_heavy_atom_ang": 3.4, "binding_energy_eV": {"r²SCAN": 290.19, "HSE06": 290.21, "PBEsol": 290.21}, "shifts": [{"from": "free SiMe4's C bonded to 3 H and Si", "eV": {"r²SCAN": 0.45, "HSE06": 0.46, "PBEsol": 0.41}, "initial-state_part_in_r²SCAN_eV": 1.38, "final-state_part_in_r²SCAN_eV": -0.93}], "in_r²SCAN": {"bader_charge_without_and_with_the_hole_e": [-0.78, -1.4], "species'_gain_of_bader_electrons_with_the_hole": 0.1, "range_of_the_like_atoms'_initial-state_shifts_from_this_one_eV": [-0.24, 0.14], "correction_for_the_hole's_images_already_included_eV": 2.45}}, {"line": "Si 2p3/2", "atom": "Si4", "which_is": "surface Si bonded to 3 N, and to C of the species", "atoms_like_it_with_itself": 1, "bond_lengths_ang": {"N": [1.62, 1.74, 1.81], "species C": [2.01]}, "height_over_the_clean_face's_outermost_heavy_atom_ang": -0.3, "binding_energy_eV": {"r²SCAN": 106.83, "HSE06": 106.89, "PBEsol": 106.75}, "shifts": [{"from": "the substrate's own line", "eV": {"r²SCAN": 0.02, "HSE06": 0.07, "PBEsol": 0.02}, "initial-state_part_in_r²SCAN_eV": 0.17, "final-state_part_in_r²SCAN_eV": -0.15}], "in_r²SCAN": {"bader_charge_without_and_with_the_hole_e": [2.98, 2.7], "correction_for_the_hole's_images_already_included_eV": 1.97}}], "agreement_of_the_functionals": {"shifts_whose_sign_they_agree_on": 3, "shifts_whose_sign_they_disagree_on": 0, "other_shifts_within_0.1_eV_of_zero_in_one_or_more": 2, "their_mean_span": "0.05 eV, or 12% of the shifts' mean size"}, "clean_face's_top_atoms'_binding_energies_in_r²SCAN_eV": ["Si bonded to 3 N, 0.5 Å deep: 107.24", "Si bonded to 4 N, 1.6 Å deep: 106.64"], "structure": {"about": "In Å, with z along the outward normal. The atoms with lines are numbered, and the rest of the species and the slab's nearest atoms follow.", "cell_ang": [[13.158, 0.0, 0.0], [-6.579, 11.395, 0.0], [0.0, 0.0, 23.0]], "atoms": ["Si1 0.00 0.00 0.00", "C2 1.09 0.58 -1.54", "C3 0.69 -1.66 0.47", "Si4 2.21 0.79 -3.20", "C 0.30 1.29 1.30", "H -0.02 2.28 0.97", "H 1.36 1.36 1.58", "H -0.26 1.05 2.21", "H 0.79 -0.37 -2.05", "H 0.55 1.50 -1.76", "H 2.03 0.62 -0.98", "H 1.76 -1.61 0.70", "H 0.56 -2.37 -0.35", "H 0.18 -2.05 1.35", "C -1.78 -0.09 -0.50", "H -2.17 0.91 -0.72", "H -2.36 -0.51 0.32", "H -1.94 -0.71 -1.38", "N 3.13 2.13 -3.15", "N 1.20 0.63 -4.61", "N 3.18 -0.72 -2.96", "N 0.75 -2.13 -3.15", "N -1.03 1.69 -3.19", "N -3.42 -1.71 -3.15", "Si 2.34 -2.14 -3.42", "Si 3.64 2.87 -4.55", "Si 2.13 0.70 -6.08", "Si 4.83 -0.74 -3.43", "Si -0.52 0.87 -4.58", "Si -0.20 -2.11 -4.56", "N -1.22 -0.72 -4.59", "Si -1.78 3.08 -3.43", "N 3.13 2.10 -6.08", "Si -2.94 -0.91 -4.56", "N -3.44 3.10 -2.93", "N 3.16 -0.72 -6.08", "N 5.30 0.31 -4.66", "Si -4.29 1.65 -3.41"]}, "run_times": ["the ground state of a slab in VASP, in PBEsol and then r²SCAN and then HSE06, with its answer to a field (140 atoms): 1,225 s on 16 vCPUs (Intel Xeon).", "a core hole of a slab in VASP, in PBEsol and then r²SCAN and then HSE06, 4 runs (140 atoms): 745 to 850 s each on 16 vCPUs (AMD EPYC, Intel Xeon)."]}